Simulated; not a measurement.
{"formula": "NbI5", "space_group": "P-1", "property": "refractive index and optical absorption", "method": {"name": "r²SCAN+rVV10 by independent particles, moved to HSE06's gap, without excitons, local fields, phonons or spin–orbit coupling", "program": "dft", "known_error": "In our tests on three crystals of molecules or rare-gas atoms the refractive index was 6 to 9% too high, partly because their relaxed cells are denser than the measured ones."}, "notes": ["If p, d or f levels of I form a band edge, spin–orbit coupling mixes them, which can brighten a weak or forbidden transition, though not one that parity forbids, and can shrink the spread between polarisations.", "The onsets rest on HSE06's gap, which is too narrow in such crystals, and leave out excitons, which lower a real edge and so take back much of that error, or reverse it. In our two tests, that gap lay 0.3 and 0.4 eV above the measured edge of absorption.", "Coordinates of k are in the reciprocal axes of the conventional cell.", "The remaining notes are on the crystal's structure and ground state.", "With spin–orbit coupling a gap in r²SCAN+rVV10 is usually too narrow, so it needn't be nearer the real one than the gap without."], "caution": "Some of these results are doubtful; see the notes after them.", "structure": {"cell": {"a": 7.031, "b": 7.623, "c": 10.353, "alpha": 108.98, "beta": 90.95, "gamma": 116.28}, "sites": [["Nb", "2i", 0.1069, 0.2231, 0.2236], ["I", "2i", 0.0759, 0.8129, 0.558], ["I", "2i", 0.1272, 0.6113, 0.85], ["I", "2i", 0.2479, 0.1897, 0.9542], ["I", "2i", 0.3167, 0.0052, 0.2507], ["I", "2i", 0.4606, 0.592, 0.3369]], "relaxed_in": "r²SCAN+rVV10", "starting_structure": "a measured one from the Crystallography Open Database"}, "values": {"refractive_index_at_long_wavelengths": 3.03, "electronic_permittivity": 9.15, "refractive_index_at_589_nm": 2.76, "refractive_index_at_589_nm_by_polarisation": {"at 29° from b": 2.67, "at 39° from c": 2.8, "at 49° from a": 3.02}, "birefringence_at_long_wavelengths": 0.405, "birefringence_at_589_nm": 0.348, "abbe_number": null, "onset_of_direct_absorption_at_1_per_μm_eV": 1.42, "onset_above_band_gap_eV": 0.12, "onset_of_direct_absorption_at_10_per_μm_eV": 1.56, "direct_absorption_at_589_nm_per_μm": 47, "efficiency_of_an_ideal_solar_cell_0.5_μm_thick_by_direct_absorption_percent": 29.4}, "ground_state": {"method": "r²SCAN+rVV10", "program": "dft", "energy_above_hull_meV_per_atom": 0, "magnetic_order": "none"}, "notes_on_the_results": {"notes": ["Every transition is moved up by 0.43 eV, which makes the least direct gap 1.41 eV, as in HSE06. The band gap in HSE06 is 1.30 eV, and without phonons nothing is absorbed between the two.", "The transition across r²SCAN+rVV10's least direct gap, at a point near k = (0.04, −0.02, 0.06), is weak: its Kane energy 2|p|²/m is 0.14 eV, as a mean over polarisations. The first transition at that point whose mean Kane energy is 1 eV or more lies 2.77 eV higher.", "Some polarisation reaches 1 per μm at 1.41 eV, and at 1.52 eV all of them do, a spread of 0.11 eV. The first polarisation lies at 21° from b and the last at 37° from c, 88° apart.", "Up to 8 eV, the mean ε₂, smoothed by 0.1 eV, has peaks of 15 at 1.9 eV and 5.5 at 4.2 eV.", "Light of 589 nm lies above the direct gap, so the index there is the real part of a complex one, which we haven't tested and which can change fast with the wavelength. The mean index doesn't rise from 656 nm to 486, where it is 3.74 and 1.99, so it has no Abbe number.", "Sunlight (AM1.5G) offers 35.8 mA/cm² above the band gap of 1.30 eV, of which a film 500 nm thick on a mirror, with no reflection at its front, absorbs 31.9 by direct transitions. With only the radiative loss of a perfect absorber with that gap, a film's efficiency would be 29.4%.", "Spin–orbit coupling, which is left out, narrows the least direct gap by 0.30 eV, and may move the onsets by as much. A solar cell's efficiency could be far from this one.", "The remaining notes are on the crystal's structure and ground state.", "In our tests on crystals of molecules, so narrow a gap in r²SCAN+rVV10 was typically 25 to 40% narrower than HSE06's."]}, "run_times": {"this_property": ["HSE06 single point with band energies (12 atoms, 40 k-points, bands at 8 k-points): 35 s on 32 vCPUs (AMD EPYC).", "HSE06 single point (12 atoms, 40 k-points): 2.3 min on 32 vCPUs (AMD EPYC).", "r²SCAN+rVV10 single point with independent-particle optics, 2 runs (12 atoms, 80 k-points): 20 s (1 k-point for the optics, 32 empty bands) and 8.3 min (88 empty bands, k·p interpolation between the k-points) on 16 vCPUs (AMD EPYC).", "Together these used 3.9 vCPU-hours."]}}